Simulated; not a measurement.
{"formula": "La5O2NS4", "space_group": "C2/m", "property": "effective masses", "method": {"name": "r²SCAN without spin–orbit coupling or phonons, as the bare bands' conductivity masses, averaged over each edge's carriers at 300 K", "program": "The DFT code and BoltzTraP2 26.3.1", "known_error": "In our tests against HSE06 with spin–orbit coupling, r²SCAN's mean masses were 8% off for the electrons of 12 semiconductors and 13% off for the holes of nine, which were mostly too light."}, "notes": ["A carrier's mass is the harmonic mean over directions.", "The distance to the next band is the least at one k-point, among the states within 0.1 eV of the edge.", "A density-of-states mass gives the effective density of states at 300 K, and can lie under the conductivity mass where a band isn't parabolic.", "Values are capped at 50 mₑ. A heavier mass is only rough, and the interpolation's noise can make it far too light.", "Coordinates of k are in the reciprocal axes of the conventional cell.", "The remaining notes are on the crystal's structure and ground state.", "The gap in r²SCAN is typically 20 to 30% too narrow, by our tests."], "structure": {"cell": {"a": 15.784, "b": 4.097, "c": 16.79, "beta": 101.04}, "sites": [["La", "4i", 0.0165, 0, 0.1673], ["La", "4i", 0.0778, 0, 0.5933], ["La", "4i", 0.2667, 0, 0.2064], ["La", "4i", 0.3592, 0, 0.5859], ["La", "4i", 0.3756, 0, 0.9755], ["O", "4i", 0.1379, 0, 0.0964], ["O", "4i", 0.4966, 0, 0.0857], ["N", "4i", 0.0728, 0, 0.4504], ["S", "4i", 0.1785, 0, 0.9005], ["S", "4i", 0.2869, 0, 0.4058], ["S", "4i", 0.3424, 0, 0.7567], ["S", "4i", 0.453, 0, 0.2836]], "relaxed_in": "r²SCAN", "starting_structure": "a calculated one from the Materials Project"}, "values": {"electron_mass_mₑ": 1.9, "electron_masses_by_direction_mₑ": {"along b": 1.4, "along a": 2.0, "normal to the ab plane": 3.2}, "electron_density_of_states_mass_mₑ": 1.5, "effective_density_of_conduction_states_at_300_K_per_cm3": 4.8e+19, "conduction_bottom_at": "zone-boundary point k = (1, 0, 0)", "distance_to_the_next_conduction_band_eV": 0.13, "hole_mass_mₑ": 2.4, "hole_masses_by_direction_mₑ": {"along b": 0.84, "along a": 20, "normal to the ab plane": "over 50"}, "hole_density_of_states_mass_mₑ": 4.5, "effective_density_of_valence_states_at_300_K_per_cm3": 2.4e+20, "valence_top_at": "near k = (0, 0.51, 0)", "distance_to_the_next_valence_band_eV": 0.37}, "ground_state": {"method": "r²SCAN", "program": "dft", "energy_above_hull_meV_per_atom": 3, "magnetic_order": "none"}, "notes_on_the_results": {"notes": ["Holes, whose edge lies at a point near k = (0, 0.51, 0): 0.84 mₑ along b, 20.1 along a and 3800 normal to the ab plane, with a harmonic mean of 2.42. Their density-of-states mass, with all bands and valleys, is 4.48 mₑ. At the edge's own wavevector, the next band lies 0.51 eV lower. Among the states within 0.1 eV of the edge, that vertical distance falls to about 0.37 eV."]}, "run_times": {"this_property": ["r²SCAN single point with band energies, 5 runs (24 atoms, 24 k-points): from 29 s (bands at 34 k-points) to 1.9 min (bands at 320 k-points) on 16 vCPUs, summing to 6.8 min.", "BoltzTraP2, band interpolation and Boltzmann transport (24 atoms, 5 bands, 438 irreducible k-points): 6 s on 4 vCPUs (AMD EPYC).", "Together these used 1.8 vCPU-hours."]}}